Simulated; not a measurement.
{"material": "ScNiGa₂ on CdSe(0001)", "family": "metallic compounds on III–V and II–VI semiconductors", "design": {"semiconductor": "CdSe", "face": "(0001)", "contact": "ScNiGa2"}, "name": "ScNiGa₂ on CdSe(0001)", "semiconductor": "CdSe", "semiconductor_face": "(0001)", "contact": "ScNiGa2", "contact_structure": "relaxed from COD 1522446", "contact_space_group": "Cmcm", "spin": "none, so any magnetic order is left out", "terminating_element": null, "segregated_element": null, "method": "Periodic cells of alternating semiconductor and contact, each with two interfaces and its own orientation of the contact, which takes the strain. The learned potential PET-MAD chose each cell's endings and arrangement. Our DFT code then relaxed all but the semiconductor's middle in r²SCAN (PAW, 480 eV). A barrier joins r²SCAN's Fermi level to the bulk's HSE06 band edges through the electrostatic potential in that middle, with spin–orbit coupling in the valence edge. It is the named face's, and the interface energy is the mean of that face's and the opposite one's. The interface energy is against the bulk semiconductor and the strained contact, whose strain energy is the learned potential's, at the chemical potentials given, and against the pure element for any added atoms. A relaxation has settled once its forces are under 0.12 eV/Å and the next step promises under 0.03 eV, or once they are under 0.35 eV/Å and two steps have gained under 0.03 eV.", "check_against_measurements": {"summary": "This method failed its comparison with measurements on such contacts. Against 47 published barriers of cleanly laid contacts on III–V crystals, nearly all pure metals and two on an antimony-covered face, it was 0.30 eV off (root mean square), and 0.19 eV too low on average. The difference between two contacts on one crystal was 0.22 eV off, which is worse than the 0.17 eV of predicting none, though the difference between two semiconductors under one metal did beat that. These compounds, the ordered alloys and interface energies are unchecked. So these values are this method's, and aren't known to be a real contact's.", "properties": {}}, "notes": ["a negative interface energy may mean that the two crystals gain by reacting, or may come from a free chemical potential's being put in the middle of its range. The barrier is that of the arrangements found, and another search could give a different one", "on this polar face the barrier is rough, as the potential's slope in the semiconductor's middle is followed in a straight line to the face", "every interface is clean and at 0 K; the search lets the outer 3 to 4 Å of each crystal mix, which for a reactive metal can take up most or all of the contact, as that may be only 11 Å thick", "the search is short and can miss the lowest arrangement, and the barriers have no image lowering or band bending", "the k-mesh is shifted to leave out the zone's centre, so states at a band's very edge aren't sampled; a negative barrier means that the Fermi level lies in the band, and its size is rough", "VASP supplied the band edges' small steps from the k-mesh to the true extrema, and the spin–orbit shift", "the search could add or remove outer atoms, so the element that meets the contact needn't be the one that usually ends this face", "the comparison with measurements above has no II–VI crystal; in a separate one, electron barriers on ZnS, ZnTe and CdTe were nearly 0.4 eV too low"], "caution": "Some of these results are doubtful; see the notes after them.", "electron_barrier_eV": -0.45, "hole_barrier_eV": 1.86, "hse06_band_gap_eV": 1.41, "interface_energy_J_per_m2": -0.1, "values_are": "means over the cells", "cells_without_a_result": 0, "barrier_standard_error_eV": 0.1, "barrier_standard_error_is": "from the 0.14 eV by which such a contact's cells usually scatter", "chemical_potentials_against_the_elements_eV": {"Cd": -0.76, "Se": -0.76, "Sc": -0.93, "Ni": -0.93, "Ga": -0.46}, "cells": [{"contact_face": "(010)", "contact_strains_percent": [1.7, -6.2], "area_angstrom2": 49.1, "formula": "Cd20Ga16Ni8Sc12Se24", "electron_barrier_eV": -0.39, "hole_barrier_eV": 1.81, "interface_energy_J_per_m2": -0.44, "rough_electron_barrier_at_the_opposite_face_eV": 0.79, "k_mesh": [4, 4, 1], "largest_force_eV_per_angstrom": 0.049, "relaxation_settled": true, "thickest_mixed_layer_angstrom": 0.0, "contact_atoms": 36, "contact_atoms_over_3.6_angstrom_from_the_semiconductors": 23, "structure_from_the_learned_potential": {"lattice_angstrom": [[0.0, 7.528, 0.0], [-6.519, -3.764, 0.0], [-0.198, 0.403, 37.851]], "species": ["Ni", "Ni", "Ga", "Ga", "Ga", "Ga", "Sc", "Sc", "Sc", "Sc", "Se", "Se", "Se", "Cd", "Cd", "Se", "Se", "Se", "Cd", "Cd", "Cd", "Se", "Se", "Se", "Cd", "Cd", "Cd", "Se", "Se", "Se", "Cd", "Cd", "Cd", "Se", "Se", "Se", "Cd", "Cd", "Cd", "Se", "Se", "Se", "Cd", "Cd", "Cd", "Se", "Se", "Se", "Cd", "Cd", "Cd", "Se", "Se", "Se", "Sc", "Sc", "Sc", "Sc", "Ga", "Ga", "Ga", "Ga", "Ni", "Ni", "Ni", "Ni", "Ga", "Ga", "Ga", "Ga", "Sc", "Sc", "Sc", "Sc", "Ga", "Ga", "Ga", "Ga", "Ni", "Ni"], "cartesian_positions_angstrom": [[-5.411, -2.373, -16.686], [-2.152, -0.476, -16.692], [-1.187, 1.591, -16.176], [-4.424, -0.29, -16.161], [-3.113, 4.972, -15.927], [-6.401, 3.085, -15.908], [-0.516, 4.221, -15.237], [-3.807, 2.376, -15.113], [-5.447, -2.29, -14.05], [-2.195, -0.47, -14.034], [-4.738, 0.198, -13.542], [-1.435, 2.059, -13.476], [-4.419, 3.5, -12.582], [-2.197, 4.697, -11.675], [-0.302, 6.668, -11.531], [-4.328, 0.015, -9.62], [-2.162, 3.797, -9.204], [-0.026, 7.535, -9.106], [-6.366, -1.119, -8.444], [-2.341, 6.362, -8.373], [-4.336, 2.366, -8.442], [-6.519, -1.255, -5.757], [-2.173, 6.273, -5.757], [-4.346, 2.509, -5.757], [-4.346, 0.0, -4.877], [0.0, 0.0, -4.877], [-2.173, 3.764, -4.877], [-4.346, 0.0, -2.212], [0.0, 0.0, -2.212], [-2.173, 3.764, -2.212], [-6.519, -1.255, -1.332], [-2.173, 6.273, -1.332], [-4.346, 2.509, -1.332], [-6.519, -1.255, 1.332], [-2.173, 6.273, 1.332], [-4.346, 2.509, 1.332], [-4.346, 0.0, 2.212], [0.0, 0.0, 2.212], [-2.173, 3.764, 2.212], [-4.346, 0.0, 4.877], [0.0, 0.0, 4.877], [-2.173, 3.764, 4.877], [-6.519, -1.255, 5.757], [-2.173, 6.273, 5.757], [-4.346, 2.509, 5.757], [-6.491, -1.316, 8.482], [-2.168, 6.329, 8.405], [-4.408, 2.433, 8.449], [-2.187, 3.741, 8.991], [-0.003, -0.04, 9.402], [-4.338, -0.063, 9.396], [-2.727, 4.414, 11.506], [-4.572, 0.089, 12.164], [-0.061, 7.322, 12.2], [-4.057, 2.682, 12.853], [-0.576, 4.683, 12.865], [-2.355, -0.089, 14.125], [-5.597, -1.963, 14.132], [-1.681, 2.534, 14.712], [-3.008, 4.823, 14.872], [-6.262, 2.935, 15.077], [-4.954, 0.666, 15.088], [-0.739, 4.612, 15.518], [-3.956, 2.75, 15.514], [-3.962, -1.047, 16.312], [-0.74, 0.901, 16.267], [-4.956, 4.425, 17.008], [-1.686, 6.315, 17.013], [-6.269, -0.829, 17.004], [-2.996, 1.059, 17.002], [-2.346, 3.677, 17.689], [-5.602, 1.794, 17.792], [-0.707, 0.844, 18.996], [-3.97, -1.041, 19.014], [-4.637, 3.875, 19.743], [-1.375, 5.763, 19.738], [-3.336, 1.628, 19.712], [-0.074, 3.505, 19.715], [-5.63, 1.832, 20.481], [-2.368, 3.717, 20.454]]}, "structure_relaxed_in_r2scan": {"lattice_angstrom": [[0.0, 7.528, 0.0], [-6.519, -3.764, 0.0], [-0.198, 0.393, 37.915]], "species": ["Ni", "Ni", "Ga", "Ga", "Ga", "Ga", "Sc", "Sc", "Sc", "Sc", "Se", "Se", "Se", "Cd", "Cd", "Se", "Se", "Se", "Cd", "Cd", "Cd", "Se", "Se", "Se", "Cd", "Cd", "Cd", "Se", "Se", "Se", "Cd", "Cd", "Cd", "Se", "Se", "Se", "Cd", "Cd", "Cd", "Se", "Se", "Se", "Cd", "Cd", "Cd", "Se", "Se", "Se", "Cd", "Cd", "Cd", "Se", "Se", "Se", "Sc", "Sc", "Sc", "Sc", "Ga", "Ga", "Ga", "Ga", "Ni", "Ni", "Ni", "Ni", "Ga", "Ga", "Ga", "Ga", "Sc", "Sc", "Sc", "Sc", "Ga", "Ga", "Ga", "Ga", "Ni", "Ni"], "cartesian_positions_angstrom": [[-5.41, -2.356, -16.734], [-2.162, -0.446, -16.748], [-1.173, 1.626, -16.199], [-4.426, -0.256, -16.186], [-3.12, 4.98, -15.921], [-6.419, 3.086, -15.916], [-0.513, 4.224, -15.226], [-3.812, 2.386, -15.107], [-5.416, -2.326, -14.075], [-2.19, -0.48, -14.086], [-4.728, 0.177, -13.53], [-1.424, 2.036, -13.457], [-4.421, 3.448, -12.545], [-2.236, 4.704, -11.709], [-0.274, 6.619, -11.532], [-4.33, 0.015, -9.585], [-2.162, 3.793, -9.211], [-0.028, 7.532, -9.099], [-6.384, -1.127, -8.452], [-2.332, 6.349, -8.381], [-4.331, 2.384, -8.448], [-6.519, -1.255, -5.757], [-2.173, 6.273, -5.757], [-4.346, 2.509, -5.757], [-4.346, 0.0, -4.877], [0.0, 0.0, -4.877], [-2.173, 3.764, -4.877], [-4.346, 0.0, -2.212], [0.0, 0.0, -2.212], [-2.173, 3.764, -2.212], [-6.519, -1.255, -1.332], [-2.173, 6.273, -1.332], [-4.346, 2.509, -1.332], [-6.519, -1.255, 1.332], [-2.173, 6.273, 1.332], [-4.346, 2.509, 1.332], [-4.346, 0.0, 2.212], [0.0, 0.0, 2.212], [-2.173, 3.764, 2.212], [-4.346, 0.0, 4.877], [0.0, 0.0, 4.877], [-2.173, 3.764, 4.877], [-6.519, -1.255, 5.757], [-2.173, 6.273, 5.757], [-4.346, 2.509, 5.757], [-6.475, -1.34, 8.448], [-2.158, 6.302, 8.387], [-4.41, 2.405, 8.42], [-2.176, 3.7, 8.983], [0.004, -0.058, 9.409], [-4.32, -0.093, 9.401], [-2.671, 4.326, 11.487], [-4.554, 0.085, 12.121], [-0.054, 7.302, 12.163], [-4.053, 2.682, 12.874], [-0.571, 4.686, 12.889], [-2.352, -0.06, 14.153], [-5.604, -1.955, 14.164], [-1.689, 2.545, 14.754], [-3.006, 4.861, 14.874], [-6.255, 2.96, 15.102], [-4.96, 0.662, 15.103], [-0.741, 4.631, 15.552], [-3.959, 2.768, 15.536], [-3.96, -1.038, 16.357], [-0.75, 0.916, 16.301], [-4.971, 4.428, 17.038], [-1.694, 6.321, 17.043], [-6.261, -0.809, 17.027], [-3.002, 1.084, 17.024], [-2.354, 3.694, 17.715], [-5.61, 1.804, 17.817], [-0.703, 0.858, 19.028], [-3.974, -1.037, 19.039], [-4.62, 3.895, 19.782], [-1.366, 5.784, 19.783], [-3.343, 1.635, 19.718], [-0.087, 3.507, 19.738], [-5.631, 1.85, 20.508], [-2.369, 3.734, 20.497]]}}, {"contact_face": "(001)", "contact_strains_percent": [2.1, -2.1], "area_angstrom2": 114.5, "formula": "Cd48Ga60Ni35Sc37Se58", "electron_barrier_eV": -0.51, "hole_barrier_eV": 1.92, "interface_energy_J_per_m2": 0.24, "rough_electron_barrier_at_the_opposite_face_eV": 0.03, "k_mesh": [4, 2, 1], "largest_force_eV_per_angstrom": 0.058, "relaxation_settled": true, "thickest_mixed_layer_angstrom": 0.6, "contact_atoms": 132, "contact_atoms_over_3.6_angstrom_from_the_semiconductors": 103, "structure_from_the_learned_potential": {"lattice_angstrom": [[0.0, 7.528, 0.0], [-15.211, -3.764, 0.0], [6.781, 2.844, 44.418]], "species": ["Sc", "Sc", "Ni", "Ni", "Sc", "Sc", "Ni", "Ni", "Ni", "Ni", "Sc", "Sc", "Ga", "Ga", "Ga", "Ga", "Ga", "Ga", "Ga", "Ga", "Ga", "Ga", "Ga", "Ga", "Ni", "Ni", "Ni", "Ni", "Ni", "Sc", "Sc", "Sc", "Sc", "Sc", "Sc", "Se", "Se", "Cd", "Se", "Se", "Se", "Se", "Se", "Se", "Cd", "Cd", "Cd", "Cd", "Cd", "Se", "Se", "Se", "Se", "Se", "Se", "Se", "Cd", "Cd", "Cd", "Cd", "Cd", "Cd", "Cd", "Se", "Se", "Se", "Se", "Se", "Se", "Se", "Cd", "Cd", "Cd", "Cd", "Cd", "Cd", "Cd", "Se", "Se", "Se", "Se", "Se", "Se", "Se", "Cd", "Cd", "Cd", "Cd", "Cd", "Cd", "Cd", "Se", "Se", "Se", "Se", "Se", "Se", "Se", "Cd", "Cd", "Cd", "Cd", "Cd", "Cd", "Cd", "Se", "Se", "Se", "Se", "Se", "Se", "Se", "Cd", "Cd", "Cd", "Cd", "Cd", "Cd", "Cd", "Se", "Se", "Se", "Se", "Se", "Se", "Se", "Cd", "Cd", "Cd", "Cd", "Cd", "Cd", "Cd", "Se", "Sc", "Se", "Se", "Se", "Se", "Se", "Se", "Se", "Sc", "Sc", "Sc", "Sc", "Sc", "Ni", "Ni", "Sc", "Ni", "Ni", "Ni", "Ni", "Ga", "Ga", "Ga", "Ga", "Ga", "Ga", "Ga", "Ga", "Ga", "Ga", "Ga", "Ga", "Sc", "Sc", "Ni", "Ni", "Ni", "Sc", "Sc", "Ni", "Sc", "Sc", "Ni", "Ni", "Ga", "Ga", "Ga", "Ga", "Ga", "Ga", "Ga", "Ga", "Ga", "Ga", "Ga", "Ga", "Sc", "Sc", "Sc", "Sc", "Sc", "Sc", "Ni", "Ni", "Ni", "Ni", "Ni", "Ni", "Ga", "Ga", "Ga", "Ga", "Ga", "Ga", "Ga", "Ga", "Ga", "Ga", "Ga", "Ga", "Sc", "Sc", "Sc", "Sc", "Sc", "Sc", "Ni", "Ni", "Ni", "Ni", "Ni", "Ni", "Ga", "Ga", "Ga", "Ga", "Ga", "Ga", "Ga", "Ga", "Ga", "Ga", "Ga", "Ga"], "cartesian_positions_angstrom": [[-9.981, 2.947, -18.133], [-15.068, 1.693, -18.114], [-12.113, 1.347, -18.123], [-6.994, 2.646, -18.084], [-2.424, 1.162, -18.055], [-7.452, -0.207, -18.075], [-14.605, -3.008, -18.028], [-4.537, -0.514, -18.032], [-2.026, 3.874, -18.036], [-9.616, -1.846, -18.042], [-4.866, 4.24, -17.903], [-12.451, -1.461, -17.914], [-10.275, 0.212, -16.896], [-2.71, 5.905, -16.802], [-0.194, 2.806, -16.734], [-7.84, 4.586, -16.762], [-5.258, 1.436, -16.738], [-12.918, 3.221, -16.703], [-8.248, 1.772, -16.261], [-0.628, -0.05, -16.229], [-13.374, 0.592, -16.111], [-5.831, -1.31, -16.063], [-10.772, 4.632, -15.979], [-3.133, 3.001, -15.911], [-11.666, -0.799, -15.297], [-4.028, 5.056, -14.997], [-6.629, 0.674, -14.868], [-1.263, 1.923, -14.794], [-8.903, 3.581, -14.812], [-11.098, 1.857, -14.777], [-6.12, 3.367, -14.758], [-1.244, 4.786, -14.716], [-8.928, -1.076, -14.75], [-3.41, 0.234, -14.732], [-13.562, -2.32, -14.4], [-0.603, 7.333, -13.782], [-8.601, 1.424, -13.596], [-5.818, -1.313, -13.299], [-15.133, -0.54, -13.088], [-5.184, 1.464, -13.039], [-11.357, -0.855, -13.029], [-12.498, 3.054, -12.908], [-7.962, 4.7, -12.902], [-3.287, 5.254, -12.773], [-10.502, 4.414, -11.774], [-13.087, 0.753, -11.714], [-2.356, 2.752, -11.829], [-2.482, 0.071, -11.362], [-7.15, 1.712, -11.151], [-8.608, 0.058, -9.517], [-6.511, 3.639, -9.409], [-0.113, -0.002, -9.544], [-4.388, -0.092, -9.355], [-10.828, 3.881, -9.237], [-13.113, 0.1, -9.212], [-2.227, 3.729, -9.304], [-15.327, -1.364, -8.424], [-10.846, -1.091, -8.422], [-13.174, 2.67, -8.416], [-6.575, -1.297, -8.424], [-8.691, 2.506, -8.347], [-2.156, 6.249, -8.364], [-4.351, 2.402, -8.399], [-15.211, -1.255, -5.757], [-10.865, -1.255, -5.757], [-13.038, 2.509, -5.757], [-6.519, -1.255, -5.757], [-8.692, 2.509, -5.757], [-2.173, 6.273, -5.757], [-4.346, 2.509, -5.757], [-13.038, 0.0, -4.877], [-8.692, 0.0, -4.877], [-10.865, 3.764, -4.877], [-4.346, 0.0, -4.877], [-6.519, 3.764, -4.877], [0.0, 0.0, -4.877], [-2.173, 3.764, -4.877], [-13.038, 0.0, -2.212], [-8.692, 0.0, -2.212], [-10.865, 3.764, -2.212], [-4.346, 0.0, -2.212], [-6.519, 3.764, -2.212], [0.0, 0.0, -2.212], [-2.173, 3.764, -2.212], [-15.211, -1.255, -1.332], [-10.865, -1.255, -1.332], [-13.038, 2.509, -1.332], [-6.519, -1.255, -1.332], [-8.692, 2.509, -1.332], [-2.173, 6.273, -1.332], [-4.346, 2.509, -1.332], [-15.211, -1.255, 1.332], [-10.865, -1.255, 1.332], [-13.038, 2.509, 1.332], [-6.519, -1.255, 1.332], [-8.692, 2.509, 1.332], [-2.173, 6.273, 1.332], [-4.346, 2.509, 1.332], [-13.038, 0.0, 2.212], [-8.692, 0.0, 2.212], [-10.865, 3.764, 2.212], [-4.346, 0.0, 2.212], [-6.519, 3.764, 2.212], [0.0, 0.0, 2.212], [-2.173, 3.764, 2.212], [-13.038, 0.0, 4.877], [-8.692, 0.0, 4.877], [-10.865, 3.764, 4.877], [-4.346, 0.0, 4.877], [-6.519, 3.764, 4.877], [0.0, 0.0, 4.877], [-2.173, 3.764, 4.877], [-15.211, -1.255, 5.757], [-10.865, -1.255, 5.757], [-13.038, 2.509, 5.757], [-6.519, -1.255, 5.757], [-8.692, 2.509, 5.757], [-2.173, 6.273, 5.757], [-4.346, 2.509, 5.757], [-15.212, -1.171, 8.41], [-11.073, -1.296, 8.431], [-13.086, 2.453, 8.415], [-6.346, -1.22, 8.469], [-8.628, 2.337, 8.604], [-2.11, 6.414, 8.428], [-4.215, 2.525, 8.425], [-8.729, -0.381, 9.033], [-6.38, 3.773, 9.133], [-10.899, 3.712, 9.096], [-2.108, 3.913, 9.258], [-15.139, -3.648, 9.318], [-4.177, 0.102, 9.545], [-13.18, 0.051, 9.56], [-10.937, 2.805, 11.662], [-8.625, 1.708, 11.684], [-14.284, -2.767, 11.768], [-9.298, -0.872, 11.735], [-6.506, 3.194, 11.786], [-1.817, 4.538, 11.853], [-3.061, 0.904, 11.911], [-13.415, 0.605, 12.232], [-5.824, -1.095, 12.353], [-0.862, 2.425, 13.116], [-3.209, 6.07, 13.439], [-13.13, 3.165, 13.427], [-8.268, 4.652, 13.402], [-5.392, 1.399, 13.461], [-0.182, 5.246, 13.468], [-13.139, -1.425, 13.498], [-10.941, 0.272, 13.55], [-7.8, -0.206, 13.52], [-5.44, 4.336, 13.584], [-10.256, 3.015, 13.829], [-2.703, 1.088, 14.233], [-11.264, -2.517, 14.663], [-3.598, 3.234, 14.697], [-0.831, 7.259, 14.688], [-8.479, 1.751, 14.655], [-13.813, 0.416, 14.926], [-6.183, -1.362, 14.949], [-1.458, 4.596, 15.432], [-14.131, -2.372, 15.453], [-9.108, -1.01, 15.445], [-6.53, 3.327, 15.481], [-11.677, 2.067, 15.536], [-4.215, 0.113, 15.673], [-1.87, 1.795, 16.612], [-9.482, 3.68, 16.588], [-2.221, 6.597, 16.698], [-9.81, 0.948, 16.709], [-4.753, 2.218, 16.771], [-6.943, 0.62, 16.777], [-11.962, -0.704, 16.772], [-12.334, 4.073, 16.766], [-4.366, 4.956, 16.79], [-14.484, 2.442, 16.784], [-7.38, 5.281, 16.793], [-14.955, -0.379, 16.821], [-6.555, 3.35, 18.041], [-9.104, -1.035, 18.02], [-11.596, 2.087, 18.053], [-14.149, -2.328, 18.021], [-1.497, 4.612, 18.007], [-4.013, 0.214, 18.116], [-8.659, 1.809, 18.668], [-11.137, -2.617, 18.674], [-13.677, 0.518, 18.688], [-1.039, -0.102, 18.647], [-3.542, 3.027, 18.674], [-6.114, -1.35, 18.686], [-10.8, 0.156, 19.975], [-13.336, 3.303, 19.964], [-0.652, 2.669, 19.93], [-3.19, 5.788, 19.982], [-5.755, 1.436, 19.993], [-8.282, 4.565, 19.952], [-5.335, 4.209, 19.963], [-7.881, -0.175, 19.953], [-10.406, 2.958, 19.978], [-12.934, -1.446, 19.953], [-0.254, 5.455, 19.93], [-2.78, 1.07, 19.985], [-8.639, 1.781, 21.242], [-11.168, -2.604, 21.24], [-13.71, 0.522, 21.241], [-1.013, -0.122, 21.225], [-3.553, 3.039, 21.231], [-6.123, -1.358, 21.249], [-6.576, 3.359, 21.891], [-9.087, -1.043, 21.896], [-11.628, 2.09, 21.894], [-14.156, -2.302, 21.882], [-1.458, 4.59, 21.873], [-4.025, 0.192, 21.884], [-4.394, 4.96, 23.148], [-6.923, 0.565, 23.183], [-9.452, 3.702, 23.164], [-11.992, -0.671, 23.163], [-14.513, 2.452, 23.169], [-1.824, 1.799, 23.125], [-9.854, 0.93, 23.179], [-12.378, 4.068, 23.161], [-14.904, -0.344, 23.173], [-2.242, 6.552, 23.164], [-4.789, 2.167, 23.129], [-7.324, 5.314, 23.195], [-6.551, 3.302, 24.448], [-9.1, -1.017, 24.463], [-11.652, 2.118, 24.453], [-14.142, -2.323, 24.458], [-1.457, 4.582, 24.431], [-4.035, 0.213, 24.435], [-8.638, 1.784, 25.12], [-11.177, -2.587, 25.086], [-13.697, 0.532, 25.104], [-1.02, -0.101, 25.087], [-3.555, 2.999, 25.03], [-6.086, -1.347, 25.114]]}, "structure_relaxed_in_r2scan": {"lattice_angstrom": [[0.0, 7.528, 0.0], [-15.211, -3.764, 0.0], [6.779, 2.843, 44.407]], "species": ["Sc", "Sc", "Ni", "Ni", "Sc", "Sc", "Ni", "Ni", "Ni", "Ni", "Sc", "Sc", "Ga", "Ga", "Ga", "Ga", "Ga", "Ga", "Ga", "Ga", "Ga", "Ga", "Ga", "Ga", "Ni", "Ni", "Ni", "Ni", "Ni", "Sc", "Sc", "Sc", "Sc", "Sc", "Sc", "Se", "Se", "Cd", "Se", "Se", "Se", "Se", "Se", "Se", "Cd", "Cd", "Cd", "Cd", "Cd", "Se", "Se", "Se", "Se", "Se", "Se", "Se", "Cd", "Cd", "Cd", "Cd", "Cd", "Cd", "Cd", "Se", "Se", "Se", "Se", "Se", "Se", "Se", "Cd", "Cd", "Cd", "Cd", "Cd", "Cd", "Cd", "Se", "Se", "Se", "Se", "Se", "Se", "Se", "Cd", "Cd", "Cd", "Cd", "Cd", "Cd", "Cd", "Se", "Se", "Se", "Se", "Se", "Se", "Se", "Cd", "Cd", "Cd", "Cd", "Cd", "Cd", "Cd", "Se", "Se", "Se", "Se", "Se", "Se", "Se", "Cd", "Cd", "Cd", "Cd", "Cd", "Cd", "Cd", "Se", "Se", "Se", "Se", "Se", "Se", "Se", "Cd", "Cd", "Cd", "Cd", "Cd", "Cd", "Cd", "Se", "Sc", "Se", "Se", "Se", "Se", "Se", "Se", "Se", "Sc", "Sc", "Sc", "Sc", "Sc", "Ni", "Ni", "Sc", "Ni", "Ni", "Ni", "Ni", "Ga", "Ga", "Ga", "Ga", "Ga", "Ga", "Ga", "Ga", "Ga", "Ga", "Ga", "Ga", "Sc", "Sc", "Ni", "Ni", "Ni", "Sc", "Sc", "Ni", "Sc", "Sc", "Ni", "Ni", "Ga", "Ga", "Ga", "Ga", "Ga", "Ga", "Ga", "Ga", "Ga", "Ga", "Ga", "Ga", "Sc", "Sc", "Sc", "Sc", "Sc", "Sc", "Ni", "Ni", "Ni", "Ni", "Ni", "Ni", "Ga", "Ga", "Ga", "Ga", "Ga", "Ga", "Ga", "Ga", "Ga", "Ga", "Ga", "Ga", "Sc", "Sc", "Sc", "Sc", "Sc", "Sc", "Ni", "Ni", "Ni", "Ni", "Ni", "Ni", "Ga", "Ga", "Ga", "Ga", "Ga", "Ga", "Ga", "Ga", "Ga", "Ga", "Ga", "Ga"], "cartesian_positions_angstrom": [[-9.998, 2.934, -18.126], [-15.082, 1.694, -18.113], [-12.128, 1.314, -18.092], [-7.001, 2.629, -18.074], [-2.436, 1.158, -18.07], [-7.473, -0.216, -18.074], [-14.622, -3.023, -18.048], [-4.549, -0.528, -18.028], [-2.043, 3.869, -18.029], [-9.635, -1.869, -18.013], [-4.871, 4.233, -17.94], [-12.468, -1.471, -17.912], [-10.252, 0.212, -16.902], [-2.724, 5.916, -16.802], [-0.201, 2.792, -16.757], [-7.834, 4.579, -16.771], [-5.248, 1.42, -16.74], [-12.932, 3.218, -16.73], [-8.244, 1.765, -16.269], [-0.614, -0.009, -16.229], [-13.399, 0.574, -16.095], [-5.815, -1.311, -16.086], [-10.793, 4.628, -15.989], [-3.148, 3.015, -15.922], [-11.663, -0.781, -15.322], [-4.02, 5.072, -14.983], [-6.658, 0.661, -14.864], [-1.258, 1.954, -14.781], [-8.919, 3.558, -14.805], [-11.125, 1.875, -14.805], [-6.09, 3.373, -14.818], [-1.218, 4.83, -14.729], [-8.95, -1.095, -14.755], [-3.359, 0.261, -14.706], [-13.493, -2.339, -14.38], [-0.606, 7.342, -13.79], [-8.66, 1.4, -13.604], [-5.823, -1.347, -13.338], [-15.114, -0.534, -13.119], [-5.233, 1.446, -13.081], [-11.376, -0.898, -13.022], [-12.512, 3.034, -12.872], [-7.954, 4.64, -12.91], [-3.247, 5.263, -12.766], [-10.494, 4.384, -11.811], [-13.062, 0.716, -11.721], [-2.299, 2.771, -11.843], [-2.578, 0.104, -11.41], [-7.208, 1.8, -11.228], [-8.606, 0.074, -9.519], [-6.509, 3.645, -9.386], [-0.082, 0.003, -9.531], [-4.368, -0.091, -9.292], [-10.814, 3.873, -9.238], [-13.092, 0.098, -9.19], [-2.2, 3.753, -9.27], [-15.303, -1.359, -8.448], [-10.825, -1.099, -8.449], [-13.159, 2.678, -8.436], [-6.576, -1.296, -8.453], [-8.687, 2.504, -8.356], [-2.12, 6.263, -8.384], [-4.332, 2.417, -8.422], [-15.211, -1.255, -5.757], [-10.865, -1.255, -5.757], [-13.038, 2.509, -5.757], [-6.519, -1.255, -5.757], [-8.692, 2.509, -5.757], [-2.173, 6.273, -5.757], [-4.346, 2.509, -5.757], [-13.038, 0.0, -4.877], [-8.692, 0.0, -4.877], [-10.865, 3.764, -4.877], [-4.346, 0.0, -4.877], [-6.519, 3.764, -4.877], [0.0, 0.0, -4.877], [-2.173, 3.764, -4.877], [-13.038, 0.0, -2.212], [-8.692, 0.0, -2.212], [-10.865, 3.764, -2.212], [-4.346, 0.0, -2.212], [-6.519, 3.764, -2.212], [0.0, 0.0, -2.212], [-2.173, 3.764, -2.212], [-15.211, -1.255, -1.332], [-10.865, -1.255, -1.332], [-13.038, 2.509, -1.332], [-6.519, -1.255, -1.332], [-8.692, 2.509, -1.332], [-2.173, 6.273, -1.332], [-4.346, 2.509, -1.332], [-15.211, -1.255, 1.332], [-10.865, -1.255, 1.332], [-13.038, 2.509, 1.332], [-6.519, -1.255, 1.332], [-8.692, 2.509, 1.332], [-2.173, 6.273, 1.332], [-4.346, 2.509, 1.332], [-13.038, 0.0, 2.212], [-8.692, 0.0, 2.212], [-10.865, 3.764, 2.212], [-4.346, 0.0, 2.212], [-6.519, 3.764, 2.212], [0.0, 0.0, 2.212], [-2.173, 3.764, 2.212], [-13.038, 0.0, 4.877], [-8.692, 0.0, 4.877], [-10.865, 3.764, 4.877], [-4.346, 0.0, 4.877], [-6.519, 3.764, 4.877], [0.0, 0.0, 4.877], [-2.173, 3.764, 4.877], [-15.211, -1.255, 5.757], [-10.865, -1.255, 5.757], [-13.038, 2.509, 5.757], [-6.519, -1.255, 5.757], [-8.692, 2.509, 5.757], [-2.173, 6.273, 5.757], [-4.346, 2.509, 5.757], [-15.204, -1.167, 8.391], [-11.047, -1.279, 8.414], [-13.078, 2.469, 8.398], [-6.351, -1.216, 8.449], [-8.622, 2.372, 8.534], [-2.105, 6.419, 8.406], [-4.215, 2.524, 8.407], [-8.717, -0.314, 9.091], [-6.383, 3.777, 9.15], [-10.884, 3.731, 9.143], [-2.108, 3.912, 9.254], [-15.14, -3.652, 9.331], [-4.185, 0.086, 9.578], [-13.162, 0.054, 9.553], [-10.935, 2.807, 11.657], [-8.631, 1.714, 11.761], [-14.269, -2.752, 11.761], [-9.312, -0.884, 11.744], [-6.502, 3.206, 11.785], [-1.819, 4.558, 11.836], [-3.08, 0.923, 11.9], [-13.396, 0.62, 12.223], [-5.81, -1.106, 12.375], [-0.919, 2.384, 13.083], [-3.22, 6.039, 13.46], [-13.14, 3.153, 13.446], [-8.296, 4.635, 13.425], [-5.41, 1.391, 13.456], [-0.168, 5.223, 13.418], [-13.111, -1.414, 13.463], [-10.942, 0.266, 13.564], [-7.806, -0.218, 13.51], [-5.412, 4.324, 13.577], [-10.267, 2.995, 13.836], [-2.693, 1.022, 14.224], [-11.259, -2.534, 14.698], [-3.598, 3.184, 14.742], [-0.802, 7.248, 14.67], [-8.464, 1.762, 14.657], [-13.819, 0.403, 14.928], [-6.188, -1.37, 14.948], [-1.445, 4.574, 15.424], [-14.122, -2.36, 15.45], [-9.118, -1.026, 15.452], [-6.537, 3.333, 15.488], [-11.694, 2.061, 15.538], [-4.245, 0.14, 15.678], [-1.869, 1.789, 16.62], [-9.487, 3.672, 16.599], [-2.229, 6.613, 16.615], [-9.803, 0.955, 16.67], [-4.764, 2.229, 16.78], [-6.944, 0.611, 16.783], [-11.961, -0.699, 16.784], [-12.338, 4.078, 16.762], [-4.38, 4.951, 16.788], [-14.469, 2.432, 16.787], [-7.372, 5.29, 16.785], [-14.948, -0.376, 16.82], [-6.575, 3.349, 18.047], [-9.113, -1.032, 18.02], [-11.609, 2.082, 18.041], [-14.162, -2.333, 18.015], [-1.509, 4.627, 17.989], [-4.022, 0.207, 18.103], [-8.667, 1.797, 18.668], [-11.132, -2.621, 18.675], [-13.672, 0.513, 18.695], [-1.054, -0.116, 18.634], [-3.528, 3.027, 18.676], [-6.11, -1.359, 18.696], [-10.811, 0.149, 19.977], [-13.342, 3.302, 19.951], [-0.672, 2.67, 19.911], [-3.202, 5.781, 19.982], [-5.755, 1.431, 19.986], [-8.3, 4.56, 19.95], [-5.344, 4.19, 19.956], [-7.889, -0.191, 19.946], [-10.428, 2.932, 19.969], [-12.95, -1.465, 19.942], [-0.274, 5.446, 19.91], [-2.8, 1.049, 19.967], [-8.633, 1.772, 21.233], [-11.165, -2.611, 21.233], [-13.717, 0.518, 21.235], [-1.012, -0.126, 21.214], [-3.551, 3.03, 21.227], [-6.126, -1.369, 21.256], [-6.577, 3.36, 21.884], [-9.088, -1.042, 21.886], [-11.645, 2.088, 21.886], [-14.165, -2.296, 21.867], [-1.455, 4.594, 21.861], [-4.026, 0.19, 21.881], [-4.388, 4.952, 23.142], [-6.921, 0.568, 23.174], [-9.454, 3.695, 23.159], [-11.993, -0.673, 23.146], [-14.511, 2.456, 23.158], [-1.824, 1.798, 23.121], [-9.86, 0.94, 23.165], [-12.373, 4.082, 23.157], [-14.903, -0.338, 23.163], [-2.237, 6.561, 23.157], [-4.777, 2.178, 23.133], [-7.324, 5.311, 23.199], [-6.558, 3.296, 24.439], [-9.113, -1.021, 24.439], [-11.667, 2.115, 24.431], [-14.154, -2.32, 24.438], [-1.468, 4.578, 24.416], [-4.04, 0.21, 24.426], [-8.646, 1.774, 25.101], [-11.171, -2.589, 25.081], [-13.702, 0.52, 25.089], [-1.026, -0.113, 25.081], [-3.549, 2.989, 25.034], [-6.079, -1.364, 25.094]]}}], "notes_on_the_results": {"notes": ["in cells 1 and 2 the two interfaces together are rich in the semiconductor's anions, as the search could choose among a face's endings and add atoms; a real contact with fewer to draw on could have another barrier", "the chemical potentials given are in the middle of the range that the two crystals allow; the search could add or remove atoms at those, as if from a reservoir, and the interface energy includes what that gained; had the two crystals been their only source, with pure elements left over, the same cells would give about 1.3 J/m², or less if those elements reacted in turn", "at electron barriers under 0.16 eV the Fermi level is inside r²SCAN's own conduction band, whose electrons may hold the barrier up", "the calculated gap is 0.2 to 0.4 eV narrower than the measured one"]}, "run_times": ["structure search with the learned potential PET-MAD, 3 runs (80 to 238 atoms): 613 to 1,673 s each on 16 vCPUs (AMD EPYC).", "r²SCAN relaxation in our DFT code (80 atoms): 70 s on 16 vCPUs (AMD EPYC).", "r²SCAN single point in our DFT code (80 atoms): 398 s on 16 vCPUs (Intel Xeon).", "r²SCAN relaxation in our DFT code (238 atoms): 659 s on 60 vCPUs (AMD EPYC).", "r²SCAN single point in our DFT code (238 atoms): 426 s on 60 vCPUs (AMD EPYC)."]}